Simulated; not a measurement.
{"formula": "Ba2SeS", "space_group": "I4_1/amd", "property": "electronic permittivity and Born charges", "method": {"name": "HSE06 perturbation theory, with the ions held, on the structure from r²SCAN+rVV10", "program": "dft", "known_error": "In our tests of HSE06 on 19 crystals without moments, the electronic permittivity was typically 2% from the measured one, and at worst 35% too low."}, "notes": ["The indices and the reflectance, at normal incidence, hold well below the gap and above the vibrations, and the polarisability is by Clausius and Mossotti's relation. A single permittivity is a mean over directions, and the single index and the reflectance follow from the mean electronic permittivity. The principal indices are listed lowest first, and the birefringence is their spread.", "Tensors have x along a and y in the plane of a and b, and a Born tensor is that of the atom at its site's listed position, with a row for each direction of the field.", "The structure's stability wasn't tested in HSE06.", "The remaining notes are on the crystal's structure and ground state.", "The gap in r²SCAN+rVV10 is typically 20 to 30% too narrow, by our tests."], "caution": "Some of these results are doubtful; see the notes after them.", "values": {"electronic_permittivity": 4.49, "refractive_index": 2.12, "principal_refractive_indices": [2.119, 2.119, 2.119], "birefringence": 0.001, "reflectance_below_the_gap": 0.129, "electronic_polarisability_Å3_per_formula_unit": 17.6, "electronic_permittivity_tensor": [[4.49, 0, 0], [0, 4.49, 0], [0, 0, 4.49]], "born_charges_e": [{"site": "Ba", "mean": 2.54, "tensor": [[2.48, 0, 0], [0, 2.59, 0], [0, 0, 2.55]]}, {"site": "Se", "mean": -2.49, "tensor": [[-2.52, 0, 0], [0, -2.52, 0], [0, 0, -2.44]]}, {"site": "S", "mean": -2.6, "tensor": [[-2.56, 0, 0], [0, -2.56, 0], [0, 0, -2.67]]}]}, "structure": {"origin_choice": 2, "cell": {"a": 6.506, "c": 12.989}, "sites": [["Ba", "8e", 0, 0.25, 0.1301], ["Se", "4a", 0, 0.75, 0.125], ["S", "4b", 0, 0.25, 0.375]], "relaxed_in": "r²SCAN+rVV10", "starting_structure": "a calculated one from the Alexandria database"}, "ground_state": {"method": "r²SCAN+rVV10", "program": "dft", "energy_above_hull_meV_per_atom": 7, "magnetic_order": "none"}, "notes_on_the_results": {"notes": ["Those differ slightly, which adds to the error of any difference between the runs, and can by itself fail a check.", "The field's k-mesh was a little too coarse. So HSE06's response is corrected by two thirds of the change that r²SCAN shows from that mesh to a converged one, since HSE06's electronic permittivity changed by about that share in our tests. Uncorrected, the mean electronic permittivity is 4.43."]}, "run_times": {"this_property": ["HSE06 single point (8 atoms, 16 k-points): 11 s on 16 vCPUs (Intel Xeon).", "HSE06 DFPT permittivity and Born charges with their ground state (8 atoms, 16 k-points): 4.7 min on 16 vCPUs (AMD EPYC).", "r²SCAN DFPT permittivity and Born charges with their ground state (8 atoms, 16 k-points): 74 s on 4 vCPUs (Intel Xeon).", "r²SCAN DFPT permittivity and Born charges with their ground state (8 atoms, 75 k-points, further k-points of its own for the field's response): 22 s on 16 vCPUs (AMD EPYC).", "Together these used 89 vCPU-minutes."]}}